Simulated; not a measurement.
{"material": "amorphous SiO₂ on InAs", "family": "amorphous insulators on silicon, germanium and other cubic channels", "design": {"channel": "InAs", "host": "Si", "guest": "Si", "share": 0.4, "nitrogen": 0}, "what": "one periodic stack of amorphous SiO₂ and InAs(001), with two interfaces", "formula": "In48As40O126Si57", "method": "A stack is periodic, with two abrupt interfaces on InAs(001), and has no native oxide, interlayer, hydrogen or fixed charge. Both of the channel's faces end in In. The insulator has just enough extra anions to take the electrons of the faces' cut bonds. The insulator was melted and quenched between the faces by the learned potential PET-MAD, with every mass set to 25 u, under restraints that keep the channel whole, its back bonds free of anions, the anions apart and the film unpolarised. Then r²SCAN relaxed it for up to about eight steps at one k-point, with the channel's inner planes held, and lined up the two sides by the potentials at their atoms. The insulator's edges are medians over 6 cells of the glass alone, which PET-MAD quenched and r²SCAN relaxed. They are from PBE0 with 1/ε∞ of exact exchange, in one snapshot of PET-MAD's zero-point and 300 K vibrations. The channel's edges are HSE06's at r²SCAN's lattice, with the valence edge raised as spin–orbit coupling raises r²SCAN's. The code is our DFT code, but for the channel's lattice and spin–orbit shift and the glass's ε∞, which are VASP's.", "check_against_measurements": {"summary": "This method failed its check, against internal photoemission from one group on 12 channels and photoemission from seven groups on silicon. Between channels, a change in the insulator's conduction edge over the channel's valence edge was 0.68 eV off (root mean square), where 0.5 was allowed and predicting no change gives 0.70. A change of insulator was 0.69 eV off for electrons, against 0.64, and 0.87 for holes, against 0.92. Without silica, both were about twice as far off as predicting no change. Against internal photoemission, the conduction edges of insulators other than silica lay 0.5 eV too low on silicon, on average, and 0.5 eV too high on germanium. Barriers for holes were 0.7 eV too high on average, and Al₂O₃'s and HfO₂'s on silicon 0.9 to 2.3 eV too high. Nine of the alloy channels weren't compared, SiGe among them. The channel's gap, which the barrier for electrons subtracts, is unchecked, as are the density, the permittivity and the bonds.", "properties": {}}, "caveats": ["The potential feels no long-range field, and it sets where the ions near the interface end up, and so the interface's dipole. Melting eight pairs again in r²SCAN moved their mean barriers by up to 0.7 eV, and the standard errors leave that out.", "A stack has a gap if r²SCAN gives it over 0.3 eV at its one k-point. The others are averaged in, and the mean is unsound if they are the majority.", "By our own rule, a cell is partly crystallised if its cations' strongest Bragg peak is over half a perfect crystal's. Glassy ones have 0.15 to 0.4 of it, and some lie between.", "The hybrid's gaps of these glasses can miss those of real films by about 2 eV either way. Silica's is 9.9 eV against a measured 8.9 (Afanas'ev and Stesmans, 2000)."], "this_stack": {"electron_barrier_ev": 4.334, "hole_barrier_ev": 5.259, "r2scan_gap_at_one_k_point_ev": 0.907}, "mean_of_all_stacks": {"electron_barrier_ev": 5.046, "hole_barrier_ev": 4.548, "percent_with_a_gap": 100.0}, "partly_crystallised": false, "strongest_bragg_peak_of_the_cations": 0.201, "mean_atom_of_the_channel_faces": {"bonds_to_insulator_anions": 2.062, "bonds_to_insulator_cations": 0.125, "bonds_along_the_face": 0.0, "share_with_under_four_bonds": 0.125}, "largest_force_left_ev_angstrom": 0.19, "quench_ps": 13.8, "structure_from_learned_potential": {"lattice_angstrom": [[12.219, 0.0, 0.0], [0.0, 12.219, 0.0], [0.0, 0.0, 34.832]], "sites_fractional": [["In", 0.9856, 0.9891, 0.4433], ["In", 0.2817, 0.259, 0.4429], ["In", 0.9998, 0.5105, 0.4349], ["In", 0.2867, 0.7782, 0.4338], ["In", 0.502, 0.0052, 0.4328], ["In", 0.7222, 0.2654, 0.437], ["In", 0.4287, 0.502, 0.4622], ["In", 0.7757, 0.7957, 0.4361], ["As", 0.132, 0.3737, 0.3995], ["As", 0.3706, 0.1241, 0.3923], ["As", 0.1277, 0.8821, 0.3969], ["As", 0.3884, 0.6225, 0.398], ["As", 0.6027, 0.3963, 0.3962], ["As", 0.8701, 0.1337, 0.4006], ["As", 0.6371, 0.8922, 0.3893], ["As", 0.873, 0.6368, 0.3948], ["In", 0.0002, 0.2533, 0.3536], ["In", 0.2481, 0.9991, 0.3498], ["In", 0.0073, 0.7539, 0.3512], ["In", 0.2547, 0.5015, 0.3535], ["In", 0.5031, 0.2548, 0.3522], ["In", 0.7615, 0.016, 0.3489], ["In", 0.5091, 0.7535, 0.3519], ["In", 0.7464, 0.4951, 0.3521], ["As", 0.125, 0.125, 0.3069], ["As", 0.375, 0.375, 0.3069], ["As", 0.125, 0.625, 0.3069], ["As", 0.375, 0.875, 0.3069], ["As", 0.625, 0.125, 0.3069], ["As", 0.875, 0.375, 0.3069], ["As", 0.625, 0.625, 0.3069], ["As", 0.875, 0.875, 0.3069], ["In", 0.0, 0.0, 0.2631], ["In", 0.25, 0.25, 0.2631], ["In", 0.0, 0.5, 0.2631], ["In", 0.25, 0.75, 0.2631], ["In", 0.5, 0.0, 0.2631], ["In", 0.75, 0.25, 0.2631], ["In", 0.5, 0.5, 0.2631], ["In", 0.75, 0.75, 0.2631], ["As", 0.125, 0.375, 0.2192], ["As", 0.375, 0.125, 0.2192], ["As", 0.125, 0.875, 0.2192], ["As", 0.375, 0.625, 0.2192], ["As", 0.625, 0.375, 0.2192], ["As", 0.875, 0.125, 0.2192], ["As", 0.625, 0.875, 0.2192], ["As", 0.875, 0.625, 0.2192], ["In", 0.0, 0.25, 0.1754], ["In", 0.25, 0.0, 0.1754], ["In", 0.0, 0.75, 0.1754], ["In", 0.25, 0.5, 0.1754], ["In", 0.5, 0.25, 0.1754], ["In", 0.75, 0.0, 0.1754], ["In", 0.5, 0.75, 0.1754], ["In", 0.75, 0.5, 0.1754], ["As", 0.125, 0.125, 0.1315], ["As", 0.375, 0.375, 0.1315], ["As", 0.125, 0.625, 0.1315], ["As", 0.375, 0.875, 0.1315], ["As", 0.625, 0.125, 0.1315], ["As", 0.875, 0.375, 0.1315], ["As", 0.625, 0.625, 0.1315], ["As", 0.875, 0.875, 0.1315], ["In", 0.0125, 0.9888, 0.0908], ["In", 0.2519, 0.2506, 0.0885], ["In", 0.9946, 0.506, 0.0912], ["In", 0.2484, 0.7564, 0.0852], ["In", 0.5042, 0.9925, 0.0904], ["In", 0.7544, 0.246, 0.0881], ["In", 0.4975, 0.5029, 0.0877], ["In", 0.7459, 0.7501, 0.0872], ["As", 0.1203, 0.3835, 0.0502], ["As", 0.3878, 0.1236, 0.0495], ["As", 0.1282, 0.8862, 0.04], ["As", 0.388, 0.6384, 0.043], ["As", 0.6175, 0.3653, 0.0456], ["As", 0.8933, 0.1188, 0.0504], ["As", 0.6225, 0.8778, 0.0426], ["As", 0.8741, 0.6213, 0.0451], ["In", 0.0203, 0.2422, 0.0075], ["In", 0.262, 0.0307, 0.9998], ["In", 0.9606, 0.7844, 0.0058], ["In", 0.2435, 0.515, 0.0107], ["In", 0.52, 0.2226, 0.0001], ["In", 0.7666, 0.0006, 0.0074], ["In", 0.5283, 0.7382, 0.9955], ["In", 0.7673, 0.4667, 0.0086], ["O", 0.2455, 0.6116, 0.8489], ["O", 0.5976, 0.582, 0.9107], ["O", 0.9215, 0.719, 0.8701], ["Si", 0.8956, 0.4144, 0.5045], ["Si", 0.5331, 0.7938, 0.4843], ["O", 0.6083, 0.515, 0.5017], ["O", 0.7224, 0.7132, 0.8439], ["Si", 0.0032, 0.3228, 0.6243], ["Si", 0.0831, 0.2605, 0.7006], ["O", 0.7789, 0.8949, 0.5537], ["O", 0.3949, 0.9086, 0.6663], ["Si", 0.247, 0.8844, 0.9273], ["Si", 0.2322, 0.7266, 0.5293], ["Si", 0.9717, 0.5698, 0.7823], ["O", 0.4236, 0.2371, 0.7971], ["O", 0.1994, 0.0104, 0.5324], ["Si", 0.9804, 0.6886, 0.7019], ["O", 0.6498, 0.5898, 0.6806], ["O", 0.2215, 0.1894, 0.865], ["O", 0.3787, 0.1307, 0.735], ["O", 0.2825, 0.6262, 0.5531], ["O", 0.5635, 0.8825, 0.5172], ["Si", 0.9661, 0.2036, 0.5464], ["Si", 0.3256, 0.1975, 0.6993], ["Si", 0.824, 0.9391, 0.7785], ["Si", 0.5685, 0.6126, 0.5323], ["Si", 0.4051, 0.1145, 0.7797], ["O", 0.8424, 0.2989, 0.7199], ["Si", 0.1164, 0.6879, 0.9498], ["O", 0.3107, 0.8206, 0.7284], ["O", 0.3108, 0.0494, 0.803], ["Si", 0.1533, 0.0811, 0.8785], ["O", 0.6847, 0.4616, 0.8048], ["Si", 0.7831, 0.2262, 0.9622], ["O", 0.9519, 0.1629, 0.796], ["O", 0.0676, 0.2445, 0.655], ["O", 0.9946, 0.4925, 0.4936], ["Si", 0.8256, 0.4039, 0.9095], ["O", 0.8545, 0.3075, 0.9917], ["O", 0.4611, 0.7068, 0.6952], ["O", 0.7623, 0.4826, 0.9475], ["Si", 0.8097, 0.3002, 0.6736], ["Si", 0.6415, 0.7907, 0.6306], ["Si", 0.3088, 0.7873, 0.773], ["O", 0.0792, 0.0889, 0.4749], ["Si", 0.5894, 0.5152, 0.7805], ["O", 0.4097, 0.0125, 0.5425], ["O", 0.8623, 0.8503, 0.8107], ["Si", 0.3393, 0.5234, 0.7706], ["Si", 0.605, 0.7347, 0.8247], ["Si", 0.0737, 0.6757, 0.6431], ["O", 0.858, 0.1389, 0.8651], ["Si", 0.4218, 0.8326, 0.7026], ["O", 0.9751, 0.604, 0.6649], ["O", 0.8742, 0.7666, 0.7055], ["O", 0.8201, 0.1768, 0.6603], ["O", 0.0096, 0.6306, 0.743], ["O", 0.9902, 0.9041, 0.5596], ["O", 0.8234, 0.5037, 0.7158], ["O", 0.696, 0.372, 0.6754], ["O", 0.4568, 0.5097, 0.664], ["Si", 0.3673, 0.4314, 0.6845], ["O", 0.4138, 0.8385, 0.7948], ["Si", 0.926, 0.182, 0.9019], ["O", 0.3643, 0.4587, 0.5139], ["Si", 0.5313, 0.0107, 0.5238], ["O", 0.4907, 0.5558, 0.5644], ["Si", 0.5172, 0.9067, 0.7771], ["O", 0.2462, 0.3217, 0.9221], ["O", 0.2097, 0.2485, 0.7132], ["Si", 0.6971, 0.36, 0.834], ["O", 0.6513, 0.6171, 0.9856], ["Si", 0.0048, 0.7729, 0.5639], ["Si", 0.1766, 0.51, 0.8308], ["O", 0.3967, 0.1972, 0.9602], ["O", 0.3914, 0.614, 0.904], ["O", 0.9315, 0.9834, 0.7562], ["O", 0.3224, 0.653, 0.7762], ["O", 0.4829, 0.685, 0.5066], ["O", 0.6078, 0.4756, 0.7374], ["O", 0.2851, 0.9787, 0.6036], ["Si", 0.0053, 0.0919, 0.7603], ["Si", 0.4509, 0.3393, 0.8238], ["Si", 0.2067, 0.4762, 0.6207], ["O", 0.927, 0.2896, 0.5138], ["O", 0.3256, 0.915, 0.9629], ["O", 0.676, 0.8208, 0.675], ["Si", 0.1949, 0.9842, 0.8013], ["O", 0.0666, 0.5622, 0.8144], ["Si", 0.5077, 0.6788, 0.9035], ["O", 0.7574, 0.4119, 0.8697], ["Si", 0.2772, 0.6642, 0.8896], ["O", 0.676, 0.0601, 0.6329], ["Si", 0.363, 0.0141, 0.6389], ["Si", 0.8019, 0.0539, 0.6448], ["O", 0.214, 0.0029, 0.9095], ["O", 0.0301, 0.7507, 0.609], ["O", 0.605, 0.0569, 0.5599], ["O", 0.0948, 0.1858, 0.5425], ["O", 0.5121, 0.0375, 0.7856], ["O", 0.8536, 0.8843, 0.9814], ["O", 0.3628, 0.3543, 0.8573], ["O", 0.4382, 0.851, 0.4571], ["O", 0.9327, 0.4449, 0.7743], ["Si", 0.1614, 0.1191, 0.5089], ["O", 0.9312, 0.3149, 0.9056], ["O", 0.984, 0.6838, 0.9434], ["Si", 0.2455, 0.3161, 0.876], ["O", 0.5761, 0.6422, 0.7914], ["O", 0.8266, 0.9711, 0.6802], ["Si", 0.2868, 0.2725, 0.9632], ["O", 0.7819, 0.6853, 0.9266], ["O", 0.09, 0.7492, 0.6833], ["O", 0.3048, 0.4549, 0.5903], ["O", 0.4031, 0.3039, 0.6898], ["O", 0.8927, 0.0926, 0.5415], ["O", 0.1821, 0.6193, 0.9181], ["O", 0.5511, 0.6932, 0.6292], ["O", 0.884, 0.8801, 0.4675], ["Si", 0.8361, 0.1508, 0.8191], ["O", 0.875, 0.0146, 0.6094], ["O", 0.7742, 0.0431, 0.8024], ["O", 0.8075, 0.4188, 0.4662], ["O", 0.5444, 0.0747, 0.4841], ["O", 0.7923, 0.4452, 0.5336], ["O", 0.5693, 0.3287, 0.8428], ["O", 0.9074, 0.5173, 0.9023], ["Si", 0.912, 0.4078, 0.7302], ["O", 0.2628, 0.1913, 0.4948], ["O", 0.5804, 0.8877, 0.6081], ["O", 0.0457, 0.1271, 0.8999], ["O", 0.5203, 0.7288, 0.8603], ["O", 0.1766, 0.604, 0.6288], ["O", 0.7589, 0.258, 0.8146], ["O", 0.4112, 0.3588, 0.4357], ["O", 0.6132, 0.8525, 0.8033], ["O", 0.2527, 0.4323, 0.662], ["O", 0.1376, 0.6395, 0.9918], ["Si", 0.5262, 0.6226, 0.6669], ["O", 0.8894, 0.7122, 0.5533], ["O", 0.4595, 0.4627, 0.7944], ["O", 0.1321, 0.003, 0.8419], ["O", 0.5159, 0.7654, 0.938], ["O", 0.351, 0.4838, 0.7278], ["O", 0.2445, 0.7119, 0.4842], ["O", 0.0351, 0.3803, 0.7142], ["O", 0.4724, 0.0686, 0.6219], ["O", 0.2486, 0.4603, 0.7952], ["O", 0.738, 0.3, 0.928], ["Si", 0.297, 0.959, 0.5568], ["O", 0.9501, 0.2573, 0.5889], ["O", 0.2864, 0.7977, 0.8938], ["O", 0.1414, 0.8189, 0.9462], ["O", 0.8739, 0.6378, 0.8011], ["O", 0.1269, 0.048, 0.7692], ["O", 0.3081, 0.1092, 0.6655], ["Si", 0.7006, 0.4182, 0.4997], ["O", 0.8743, 0.1406, 0.9437], ["O", 0.7466, 0.8909, 0.7445], ["O", 0.186, 0.1904, 0.9812], ["Si", 0.8988, 0.6473, 0.9086], ["O", 0.6535, 0.2998, 0.4916], ["Si", 0.8811, 0.9774, 0.5644], ["O", 0.2937, 0.8297, 0.5492], ["Si", 0.8478, 0.7333, 0.8313], ["Si", 0.6934, 0.5978, 0.9419], ["Si", 0.7814, 0.8608, 0.7001], ["O", 0.1598, 0.4079, 0.8601], ["Si", 0.3611, 0.5214, 0.554], ["O", 0.6866, 0.1532, 0.9837], ["Si", 0.7703, 0.7627, 0.563], ["O", 0.5134, 0.8883, 0.7311], ["O", 0.6714, 0.6857, 0.5465], ["Si", 0.6972, 0.4834, 0.7014], ["O", 0.1017, 0.7291, 0.5381], ["O", 0.3165, 0.3753, 0.9902], ["Si", 0.5835, 0.0198, 0.6037], ["O", 0.7537, 0.7572, 0.6095], ["O", 0.6402, 0.7441, 0.4651], ["O", 0.0917, 0.4145, 0.6111], ["O", 0.2071, 0.8518, 0.7936], ["O", 0.0163, 0.1644, 0.7225], ["O", 0.8974, 0.3702, 0.6484]]}, "structure_after_r2scan": {"lattice_angstrom": [[12.219, 0.0, 0.0], [0.0, 12.219, 0.0], [0.0, 0.0, 34.832]], "sites_fractional": [["In", 0.9729, 0.9881, 0.4425], ["In", 0.2744, 0.2633, 0.4438], ["In", 0.9879, 0.5027, 0.4331], ["In", 0.2725, 0.7735, 0.4288], ["In", 0.4921, 0.9951, 0.4303], ["In", 0.715, 0.2617, 0.434], ["In", 0.3639, 0.5337, 0.4628], ["In", 0.7664, 0.7889, 0.4345], ["As", 0.1208, 0.3685, 0.3984], ["As", 0.3671, 0.1279, 0.3933], ["As", 0.1172, 0.8849, 0.3961], ["As", 0.383, 0.6266, 0.3932], ["As", 0.5935, 0.3973, 0.3965], ["As", 0.865, 0.1336, 0.3996], ["As", 0.6334, 0.8911, 0.3878], ["As", 0.865, 0.6325, 0.394], ["In", 0.9954, 0.2502, 0.3526], ["In", 0.2473, 0.9996, 0.3504], ["In", 0.0029, 0.749, 0.3513], ["In", 0.2506, 0.4957, 0.3545], ["In", 0.5026, 0.2537, 0.3517], ["In", 0.7603, 0.0146, 0.3484], ["In", 0.5071, 0.7546, 0.3504], ["In", 0.7398, 0.4886, 0.3523], ["As", 0.125, 0.125, 0.3069], ["As", 0.375, 0.375, 0.3069], ["As", 0.125, 0.625, 0.3069], ["As", 0.375, 0.875, 0.3069], ["As", 0.625, 0.125, 0.3069], ["As", 0.875, 0.375, 0.3069], ["As", 0.625, 0.625, 0.3069], ["As", 0.875, 0.875, 0.3069], ["In", 0.0, 0.0, 0.2631], ["In", 0.25, 0.25, 0.2631], ["In", 0.0, 0.5, 0.2631], ["In", 0.25, 0.75, 0.2631], ["In", 0.5, 0.0, 0.2631], ["In", 0.75, 0.25, 0.2631], ["In", 0.5, 0.5, 0.2631], ["In", 0.75, 0.75, 0.2631], ["As", 0.125, 0.375, 0.2192], ["As", 0.375, 0.125, 0.2192], ["As", 0.125, 0.875, 0.2192], ["As", 0.375, 0.625, 0.2192], ["As", 0.625, 0.375, 0.2192], ["As", 0.875, 0.125, 0.2192], ["As", 0.625, 0.875, 0.2192], ["As", 0.875, 0.625, 0.2192], ["In", 0.0, 0.25, 0.1754], ["In", 0.25, 0.0, 0.1754], ["In", 0.0, 0.75, 0.1754], ["In", 0.25, 0.5, 0.1754], ["In", 0.5, 0.25, 0.1754], ["In", 0.75, 0.0, 0.1754], ["In", 0.5, 0.75, 0.1754], ["In", 0.75, 0.5, 0.1754], ["As", 0.125, 0.125, 0.1315], ["As", 0.375, 0.375, 0.1315], ["As", 0.125, 0.625, 0.1315], ["As", 0.375, 0.875, 0.1315], ["As", 0.625, 0.125, 0.1315], ["As", 0.875, 0.375, 0.1315], ["As", 0.625, 0.625, 0.1315], ["As", 0.875, 0.875, 0.1315], ["In", 0.0121, 0.9897, 0.09], ["In", 0.2523, 0.2488, 0.0882], ["In", 0.9936, 0.506, 0.0902], ["In", 0.2505, 0.7538, 0.0853], ["In", 0.5057, 0.9907, 0.0891], ["In", 0.7521, 0.2469, 0.0876], ["In", 0.4978, 0.5016, 0.0865], ["In", 0.747, 0.7474, 0.0862], ["As", 0.1167, 0.3775, 0.0491], ["As", 0.3836, 0.1182, 0.0473], ["As", 0.1344, 0.8874, 0.0397], ["As", 0.3821, 0.632, 0.0402], ["As", 0.6141, 0.3606, 0.0427], ["As", 0.8872, 0.1154, 0.0488], ["As", 0.6206, 0.8712, 0.0397], ["As", 0.873, 0.6182, 0.0422], ["In", 0.0146, 0.2372, 0.006], ["In", 0.2623, 0.0278, 0.9946], ["In", 0.9707, 0.7835, 0.0071], ["In", 0.2344, 0.5093, 0.008], ["In", 0.515, 0.2144, 0.9973], ["In", 0.7685, 0.9904, 0.0043], ["In", 0.5234, 0.7301, 0.9924], ["In", 0.7633, 0.4639, 0.005], ["O", 0.2324, 0.5954, 0.8448], ["O", 0.5842, 0.5666, 0.9073], ["O", 0.9089, 0.7006, 0.8631], ["Si", 0.8857, 0.3999, 0.5024], ["Si", 0.5201, 0.7788, 0.4802], ["O", 0.5996, 0.4975, 0.5031], ["O", 0.7083, 0.6897, 0.8372], ["Si", 0.9818, 0.3035, 0.6209], ["Si", 0.0644, 0.2374, 0.696], ["O", 0.7643, 0.8797, 0.5499], ["O", 0.3771, 0.8824, 0.6612], ["Si", 0.2308, 0.8705, 0.9231], ["Si", 0.2167, 0.7074, 0.5225], ["Si", 0.9598, 0.552, 0.7769], ["O", 0.4058, 0.2162, 0.7902], ["O", 0.186, 0.0034, 0.5289], ["Si", 0.9612, 0.669, 0.6966], ["O", 0.6333, 0.564, 0.675], ["O", 0.2021, 0.1721, 0.8584], ["O", 0.3614, 0.1059, 0.7288], ["O", 0.2623, 0.6178, 0.552], ["O", 0.5478, 0.8647, 0.5141], ["Si", 0.9509, 0.189, 0.5422], ["Si", 0.3072, 0.1724, 0.6933], ["Si", 0.804, 0.922, 0.7739], ["Si", 0.5518, 0.5958, 0.5297], ["Si", 0.3874, 0.0924, 0.7737], ["O", 0.8256, 0.277, 0.7172], ["Si", 0.0999, 0.6732, 0.9452], ["O", 0.2924, 0.7964, 0.7236], ["O", 0.293, 0.0272, 0.7967], ["Si", 0.1354, 0.064, 0.8733], ["O", 0.669, 0.4409, 0.7999], ["Si", 0.775, 0.2167, 0.9598], ["O", 0.9361, 0.1404, 0.792], ["O", 0.0463, 0.2221, 0.6503], ["O", 0.9859, 0.4766, 0.4919], ["Si", 0.8093, 0.3885, 0.9049], ["O", 0.8513, 0.3001, 0.9865], ["O", 0.4443, 0.6831, 0.6899], ["O", 0.7534, 0.4716, 0.9431], ["Si", 0.7907, 0.277, 0.6713], ["Si", 0.6268, 0.7672, 0.6265], ["Si", 0.2911, 0.7649, 0.7686], ["O", 0.0774, 0.0884, 0.4698], ["Si", 0.5723, 0.4952, 0.7769], ["O", 0.3961, 0.9985, 0.5371], ["O", 0.8432, 0.8327, 0.8053], ["Si", 0.3239, 0.501, 0.7664], ["Si", 0.5889, 0.7145, 0.8206], ["Si", 0.0531, 0.6577, 0.6375], ["O", 0.8381, 0.119, 0.8611], ["Si", 0.4037, 0.808, 0.6982], ["O", 0.9532, 0.5876, 0.6587], ["O", 0.8535, 0.7431, 0.7025], ["O", 0.8021, 0.1538, 0.6577], ["O", 0.9972, 0.6078, 0.7364], ["O", 0.9756, 0.8866, 0.5548], ["O", 0.8064, 0.4807, 0.7113], ["O", 0.6761, 0.3468, 0.6731], ["O", 0.4382, 0.4862, 0.659], ["Si", 0.35, 0.4076, 0.6805], ["O", 0.396, 0.8172, 0.7898], ["Si", 0.9082, 0.1652, 0.8974], ["O", 0.3359, 0.4496, 0.5123], ["Si", 0.5202, 0.9942, 0.5207], ["O", 0.4683, 0.5453, 0.5615], ["Si", 0.4995, 0.8847, 0.7722], ["O", 0.2355, 0.3009, 0.9167], ["O", 0.1916, 0.2237, 0.7072], ["Si", 0.6813, 0.3399, 0.8296], ["O", 0.646, 0.6096, 0.9811], ["Si", 0.9894, 0.7549, 0.5561], ["Si", 0.1627, 0.4938, 0.827], ["O", 0.3856, 0.1871, 0.9585], ["O", 0.3782, 0.5996, 0.8998], ["O", 0.9106, 0.9643, 0.7506], ["O", 0.3076, 0.6309, 0.7708], ["O", 0.4696, 0.6656, 0.5007], ["O", 0.5893, 0.458, 0.7333], ["O", 0.2737, 0.948, 0.5975], ["Si", 0.9876, 0.0698, 0.7562], ["Si", 0.4346, 0.315, 0.8183], ["Si", 0.1854, 0.457, 0.619], ["O", 0.9134, 0.2718, 0.5083], ["O", 0.3112, 0.9043, 0.9577], ["O", 0.659, 0.7978, 0.6708], ["Si", 0.1772, 0.9621, 0.7966], ["O", 0.0548, 0.5469, 0.8089], ["Si", 0.4947, 0.6635, 0.9004], ["O", 0.7349, 0.3935, 0.866], ["Si", 0.2634, 0.6495, 0.8859], ["O", 0.6605, 0.0345, 0.6301], ["Si", 0.346, 0.9875, 0.6339], ["Si", 0.7871, 0.0319, 0.6413], ["O", 0.1973, 0.9877, 0.9042], ["O", 0.0184, 0.7239, 0.6001], ["O", 0.592, 0.037, 0.5575], ["O", 0.0805, 0.1767, 0.5394], ["O", 0.495, 0.016, 0.7794], ["O", 0.8657, 0.8796, 0.979], ["O", 0.3464, 0.3318, 0.8512], ["O", 0.4256, 0.8381, 0.4532], ["O", 0.9199, 0.4267, 0.7698], ["Si", 0.1524, 0.1147, 0.5063], ["O", 0.9131, 0.2983, 0.8984], ["O", 0.9708, 0.6636, 0.9361], ["Si", 0.2295, 0.297, 0.8711], ["O", 0.5561, 0.6216, 0.7877], ["O", 0.8142, 0.944, 0.6744], ["Si", 0.2765, 0.2646, 0.9595], ["O", 0.7681, 0.6716, 0.9189], ["O", 0.0653, 0.7353, 0.6766], ["O", 0.2828, 0.4404, 0.588], ["O", 0.3844, 0.279, 0.6834], ["O", 0.8822, 0.0749, 0.5362], ["O", 0.169, 0.6043, 0.9142], ["O", 0.5375, 0.6688, 0.6244], ["O", 0.8752, 0.8743, 0.4657], ["Si", 0.8197, 0.1317, 0.8153], ["O", 0.8603, 0.0012, 0.6047], ["O", 0.7552, 0.0267, 0.7974], ["O", 0.7957, 0.4116, 0.4651], ["O", 0.5402, 0.0589, 0.4816], ["O", 0.7855, 0.4261, 0.533], ["O", 0.5538, 0.3032, 0.836], ["O", 0.89, 0.5003, 0.8944], ["Si", 0.8956, 0.3863, 0.7266], ["O", 0.2557, 0.1875, 0.4943], ["O", 0.5654, 0.8634, 0.6033], ["O", 0.0271, 0.1101, 0.8936], ["O", 0.5073, 0.7126, 0.8567], ["O", 0.1582, 0.5847, 0.6269], ["O", 0.7472, 0.2415, 0.8095], ["O", 0.356, 0.3993, 0.4291], ["O", 0.596, 0.8308, 0.798], ["O", 0.233, 0.4106, 0.6594], ["O", 0.1221, 0.6294, 0.9877], ["Si", 0.5097, 0.5983, 0.6622], ["O", 0.872, 0.697, 0.5458], ["O", 0.4432, 0.4401, 0.7896], ["O", 0.1149, 0.9841, 0.8368], ["O", 0.5038, 0.7513, 0.9342], ["O", 0.3367, 0.4585, 0.7239], ["O", 0.2421, 0.6722, 0.4779], ["O", 0.0172, 0.358, 0.7091], ["O", 0.4561, 0.0431, 0.6178], ["O", 0.2319, 0.4412, 0.7909], ["O", 0.725, 0.2878, 0.9256], ["Si", 0.2837, 0.9428, 0.5503], ["O", 0.9297, 0.2425, 0.5843], ["O", 0.2709, 0.7832, 0.8894], ["O", 0.1252, 0.8044, 0.9413], ["O", 0.8615, 0.6233, 0.7935], ["O", 0.1083, 0.0222, 0.7636], ["O", 0.289, 0.0844, 0.6593], ["Si", 0.6906, 0.4031, 0.4998], ["O", 0.8597, 0.1274, 0.9396], ["O", 0.7264, 0.875, 0.7396], ["O", 0.1764, 0.1842, 0.978], ["Si", 0.8853, 0.6302, 0.9022], ["O", 0.6462, 0.2851, 0.4891], ["Si", 0.8675, 0.9615, 0.5601], ["O", 0.2783, 0.8183, 0.5351], ["Si", 0.8332, 0.7143, 0.8253], ["Si", 0.683, 0.5856, 0.9373], ["Si", 0.7634, 0.8391, 0.6962], ["O", 0.145, 0.391, 0.8557], ["Si", 0.3387, 0.5094, 0.5529], ["O", 0.6802, 0.1441, 0.9818], ["Si", 0.7546, 0.7474, 0.5589], ["O", 0.4953, 0.8643, 0.7262], ["O", 0.6518, 0.6748, 0.5431], ["Si", 0.6795, 0.4605, 0.6979], ["O", 0.0847, 0.7181, 0.5272], ["O", 0.3042, 0.3749, 0.9823], ["Si", 0.5686, 0.9959, 0.6006], ["O", 0.741, 0.7382, 0.6054], ["O", 0.6275, 0.7327, 0.4605], ["O", 0.0704, 0.3965, 0.6084], ["O", 0.189, 0.8295, 0.7886], ["O", 0.9979, 0.1423, 0.7181], ["O", 0.8754, 0.348, 0.645]]}, "definitions": "The barrier for holes is the channel's valence edge less the insulator's, and that for electrons is the insulator's conduction edge less the channel's. By our own rule, the glass's valence edge passes over one filled level for every 20 anions, which in oxides usually puts it 0.2 to 0.7 eV under the highest, and with nitrogen can put it further. Its conduction edge passes over up to as many empty levels that are spread over fewer than ten atoms.", "run_times": ["r²SCAN and HSE06 on the channel's crystal in our DFT code (8 atoms): 52 s on 16 vCPUs (AMD EPYC).", "melt, quench and vibrations of the glass with PET-MAD, 6 runs (117 atoms): 2,438 to 2,602 s each on 4 vCPUs (AMD EPYC).", "r²SCAN relaxation of the glass in our DFT code, 6 runs (117 atoms): 114 to 294 s each on 16 vCPUs (AMD EPYC, Intel Xeon).", "levels of the glass in our DFT code, once with HSE06 and twice with dielectric-dependent PBE0, 6 runs (117 atoms): 205 to 374 s each on 16 vCPUs (AMD EPYC, Intel Xeon).", "melt and quench of the insulator on the channel with PET-MAD, 10 runs (271 atoms): 592 to 1,949 s each on 16 vCPUs (AMD EPYC, Intel Xeon).", "r²SCAN relaxation of the stack in our DFT code, 10 runs (271 atoms): 234 to 738 s each on 16 vCPUs (AMD EPYC, Intel Xeon)."]}